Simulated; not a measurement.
{"formula": "RbCuO", "space_group": "I4/mmm", "property": "effective masses", "method": {"name": "r²SCAN without spin–orbit coupling or phonons, as the bare bands' conductivity masses, averaged over each edge's carriers at 300 K", "program": "The DFT code and BoltzTraP2 26.3.1"}, "notes": ["A carrier's mass is the harmonic mean over directions.", "The distance to the next band is the least at one k-point, among the states within 0.1 eV of the edge.", "Values are capped at 50 mₑ. A heavier mass is only rough, and the interpolation's noise can make it far too light.", "Coordinates of k are in the reciprocal axes of the conventional cell.", "The remaining notes are on the crystal's structure and ground state.", "r²SCAN puts Cu's and Ag's filled d levels too high, so such a compound's gap is typically 0.8 to 1.5 eV too narrow, and can close."], "caution": "Some of these results are doubtful; see the notes after them.", "structure": {"cell": {"a": 9.477, "c": 5.822}, "sites": [["Rb", "8i", 0.3047, 0, 0], ["Cu", "8h", 0.3645, 0.3645, 0], ["O", "8j", 0.2286, 0.5, 0]], "relaxed_in": "r²SCAN", "starting_structure": "a measured one from the Crystallography Open Database"}, "values": {"electron_mass_mₑ": 0.55, "electron_masses_by_direction_mₑ": {"in the ab plane": 0.4, "along c": 2.6}, "electron_density_of_states_mass_mₑ": 0.68, "effective_density_of_conduction_states_at_300_K_per_cm3": 1.4e+19, "conduction_bottom_at": "Γ", "distance_to_the_next_conduction_band_eV": 0.58, "hole_mass_mₑ": 8.2, "hole_masses_by_direction_mₑ": {"in the ab plane": "over 50", "along c": 2.8}, "hole_density_of_states_mass_mₑ": 13, "effective_density_of_valence_states_at_300_K_per_cm3": 1.2e+21, "valence_top_at": "zone-boundary point k = (1, 0, 0)", "distance_to_the_next_valence_band_eV": 0.32}, "ground_state": {"method": "r²SCAN", "program": "dft", "energy_above_hull_meV_per_atom": 0, "magnetic_order": "none"}, "notes_on_the_results": {"notes": ["Holes, whose edge lies at the zone-boundary point k = (1, 0, 0): 270 mₑ in the ab plane and 2.80 along c, with a harmonic mean of 8.23. Their density-of-states mass, with all bands and valleys, is 13.0 mₑ. At the edge's own wavevector, the next band lies 0.45 eV lower. Among the states within 0.1 eV of the edge, that vertical distance falls to about 0.32 eV.", "The gap of these bands, 1.49 eV, is well under HSE06's with spin–orbit coupling, 2.75, so their edges may be other states than the real ones, or have other shapes."], "on_the_method": {"known_error": "We have no test on bands as narrow as its holes', whose masses depend strongly on the functional, and whose real carriers often hop as small polarons."}}, "run_times": {"this_property": ["r²SCAN single point with band energies, 2 runs (12 atoms, 32 k-points): 13 s (bands at 29 k-points) and 16 s (bands at 51 k-points) on 4 vCPUs (AMD EPYC).", "r²SCAN single point with band energies, 4 runs (12 atoms, 32 k-points): from 9 s (bands at 92 k-points) to 14 s (bands at 320 k-points) on 16 vCPUs, summing to 48 s.", "BoltzTraP2, band interpolation and Boltzmann transport (12 atoms, 5 bands, 278 irreducible k-points): 6 s on 4 vCPUs (AMD EPYC).", "Together these used 15 vCPU-minutes."]}}